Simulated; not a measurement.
{"formula": "Cr3Si", "space_group": "Pm-3n", "property": "surface energy and work function", "of": {"face": "(1 1 1)", "termination": "half a plane of Cr, with Si at 0.65 Å beneath it as cut"}, "method": {"name": "r²SCAN on a slab", "program": "dft", "known_error": "In our r²SCAN tests on four faces of Fe and Ni, work functions were 0.25 to 1.0 eV too low, and Fe's mean surface energy matched measurement; other magnets' are untested."}, "notes": ["The slab was started in the crystal's magnetic order, and no other was tried at the face.", "The surface stress is rough: in our test on one face of a metal, it went from 0.8 to 1.9 N/m with the mesh and the thickness.", "The moments are sizes, for each element's outermost atoms, however deep those lie. Each is within a sphere whose radius is about 0.4 of its atom's shortest bond, so a change in that bond at the face changes the value by that alone.", "The cut leaves half of one plane on each side, and a face that ends in a whole plane can have very different values.", "The cut breaks 42.6 Cr–Cr (2.25 to 2.77 Å) and 34.0 Cr–Si (2.51 to 2.53 Å) bonds per nm², for the two new faces together.", "The slab is bare and stoichiometric. A learned potential (PET-OMat) chose its cut and starting positions, from which r²SCAN relaxed it. A reconstruction may have been missed, and no other thickness was tried.", "The remaining notes are on the crystal's structure and ground state.", "r²SCAN can give a metal moments that are too large, or that the real one lacks, and can choose the wrong order."], "caution": "The crystal's structure or ground state is in some doubt; see the notes after the results.", "structure": {"cell": {"a": 4.509}, "sites": [["Cr", "6c", 0.25, 0, 0.5], ["Si", "2a", 0, 0, 0]], "relaxed_in": "r²SCAN", "starting_structure": "a measured one from the Crystallography Open Database", "slab": {"atoms": 64, "thickness_A": 10.4, "surface_cell": {"a": 6.36, "b": 11.08, "gamma": 90.0}}}, "values": {"surface_energy_J_per_m2": 2.45, "work_function_eV": 4.21, "tensile_surface_stress_averaged_over_directions_N_per_m": -1.2, "outer_atoms_move_out_from_slab_middle_A": {"Cr": {"least": 0.15, "greatest": 0.25}}, "moment_within_spheres_of_topmost_atoms_μB": {"Cr": 3.22}, "their_moment_within_spheres_in_the_crystal_μB": {"Cr": 1.01}}, "measured": ["Measured on Cr3Si (phase not stated): work function 3.23 eV (1400 K, thermionic emission)."], "ground_state": {"method": "r²SCAN", "program": "dft", "energy_above_hull_meV_per_atom": 0, "magnetic_order": "antiferromagnetic"}, "notes_on_the_results": {"notes": ["Another cut of this face gives 2.49 J/m², as the mean of its two sides.", "The remaining notes are on the crystal's structure and ground state.", "Learned potentials relaxed some other structures of this formula and put them higher, and DFT didn't calculate them, so one may still be lower.", "In its magnetic order, a distortion strains the crystal by up to 0.4%, which is averaged out in the structure that is given."]}, "run_times": {"this_property": ["The learned potential PET-OMat, first guess at the structure, which DFT may not use (8 atoms): 11 s on 4 vCPUs (Intel Xeon).", "The learned potential PET-OMat, screening and relaxations of candidate slabs, 3 runs (at most 96 atoms): from 54 s (1 face) to 2.1 min (8 faces) on 16 vCPUs, summing to 4.1 min.", "r²SCAN relaxation in a fixed cell, 7 runs (spin-polarised, cell with vacuum): from 10 min (24 atoms, 64 k-points, 6 steps) to 97 min (64 atoms, 24 k-points, 6 steps) on 16 vCPUs, summing to 4.7 h.", "r²SCAN single point, 12 runs (spin-polarised): from 4.1 min (8 atoms, 2,160 k-points) to 35 min (64 atoms, 45 k-points, cell with vacuum) on 16 vCPUs, summing to 2.6 h.", "r²SCAN single point (64 atoms, 60 k-points, spin-polarised, cell with vacuum): 20 min on 32 vCPUs (AMD EPYC).", "Together these used 130 vCPU-hours.", "These runs were for 7 cuts of its faces together."]}}